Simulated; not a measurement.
{"material": "amorphous Er₀.₆Si₀.₄O₁.₇ on GaN", "family": "amorphous insulators on GaN and silicon carbide", "design": {"channel": "GaN", "host": "Er", "guest": "Si", "share": 0.4, "nitrogen": 0}, "what": "one periodic stack of amorphous Er₀.₆Si₀.₄O₁.₇ and GaN(0001), with two interfaces", "formula": "Er24Ga120H18N120O77Si16", "method": "Quenched from the melt with the learned potential PET-MAD, and partly relaxed in r²SCAN (our DFT code) with the channel's inner planes held. The barriers use this stack's line-up, HSE06 edges for the channel, and dielectric-dependent PBE0 edges for the vibrating glass. The channel is two mirrored halves, whose backs are capped with hydrogen and face each other across a gap.", "check_against_measurements": {"summary": "Barriers for holes were compared with 18 photoemission values from three groups, mostly of simple oxides on GaN. A change of insulator within one group's values was 0.63 eV off, against 1.03 eV for predicting no change, but among the metal oxides alone it was hardly better than predicting no change. Barriers for electrons failed the same check (1.6 eV off, no better than no change), and oxynitrides, the interface's own dipole and the other properties are unchecked.", "properties": {"barrier for holes": {"bar": "missed, with an error in a change of 0.63 eV, where 0.5 was allowed and predicting no change gives 1.03", "least_change_taken_as_resolved": "0.65 eV"}}, "failed": {"barrier for electrons": "an error in a change of 1.63 eV, against a bar of 0.50 and 1.60 for predicting no change"}}, "known_limit": "Against 12 measured cases on GaN and SiC, ten of this method's conduction edges were within about 0.8 eV, as often high as low. MgO's was about 3 eV too low, and that of an oxide of Al and Ti 1.5 eV too high. So a change in the barrier for electrons between insulators was no better than predicting none. Where our DFT code holds a lanthanide's 4f shell in the core, it uses pslibrary's PAW files with an added f projector. That projector was set by agreement with VASP, so a repeat in VASP isn't wholly independent.", "caveats": ["The learned potential treated Er as Y. DFT has Er with its 4f shell in the core, so the edges leave out any 4f levels.", "By our own rule, a cell is partly crystallised if its cations' strongest Bragg peak is over half a perfect crystal's. Glassy ones have 0.15 to 0.4 of it, and some lie between.", "The hybrid's gaps of these glasses can miss those of real films by about 2 eV either way. Silica's is 9.9 eV against a measured 8.9 (Afanas'ev and Stesmans, 2000), and MgO's barriers on GaN are 2.3 eV for holes and 0.1 for electrons, against a measured 1.2 and 2.8 (Supardan and colleagues, 2019)."], "quench_ps": 13.8, "partly_crystallised": false, "strongest_bragg_peak_of_the_cations": 0.232, "barriers_ev": {"electrons": 2.367, "holes": 1.329}, "r2scan_gap_at_one_k_point_ev": 2.333, "largest_force_left_ev_angstrom": 0.054, "structure_from_learned_potential": {"lattice_angstrom": [[9.567, 5.524, 0.0], [-9.567, 5.524, 0.0], [0.0, 0.0, 46.211]], "sites_fractional": [["Ga", 0.0004, 0.4995, 0.6044], ["Ga", 0.1692, 0.8349, 0.6053], ["Ga", 0.0031, 0.0033, 0.6054], ["Ga", 0.1676, 0.3364, 0.6045], ["Ga", 0.3324, 0.6684, 0.6103], ["Ga", 0.3365, 0.1697, 0.6039], ["Ga", 0.5019, 0.5007, 0.6105], ["Ga", 0.6673, 0.8332, 0.6072], ["Ga", 0.5052, 0.0009, 0.6085], ["Ga", 0.6643, 0.3331, 0.6083], ["Ga", 0.8369, 0.6659, 0.6095], ["Ga", 0.8329, 0.1651, 0.6088], ["N", 0.1699, 0.6677, 0.5925], ["N", 0.337, 0.0013, 0.5935], ["N", 0.1675, 0.1689, 0.5916], ["N", 0.3368, 0.5045, 0.5947], ["N", 0.4987, 0.8311, 0.594], ["N", 0.5022, 0.3381, 0.593], ["N", 0.67, 0.6652, 0.5949], ["N", 0.8348, 0.0007, 0.5934], ["N", 0.6689, 0.1685, 0.5938], ["N", 0.8315, 0.4987, 0.5936], ["N", 0.0005, 0.8347, 0.5936], ["N", 0.998, 0.3311, 0.5931], ["Ga", 0.1683, 0.6668, 0.5507], ["Ga", 0.3345, 0.9999, 0.5509], ["Ga", 0.1665, 0.1668, 0.5499], ["Ga", 0.3353, 0.502, 0.5518], ["Ga", 0.4993, 0.8327, 0.5517], ["Ga", 0.5013, 0.3353, 0.551], ["Ga", 0.6672, 0.6659, 0.5521], ["Ga", 0.833, 0.0003, 0.5511], ["Ga", 0.667, 0.167, 0.5516], ["Ga", 0.8322, 0.4998, 0.5512], ["Ga", 0.9993, 0.8328, 0.551], ["Ga", 0.9988, 0.3322, 0.5507], ["N", 0.0, 0.5, 0.5371], ["N", 0.1667, 0.8333, 0.5371], ["N", 0.0, 0.0, 0.5371], ["N", 0.1667, 0.3333, 0.5371], ["N", 0.3333, 0.6667, 0.5371], ["N", 0.3333, 0.1667, 0.5371], ["N", 0.5, 0.5, 0.5371], ["N", 0.6667, 0.8333, 0.5371], ["N", 0.5, 0.0, 0.5371], ["N", 0.6667, 0.3333, 0.5371], ["N", 0.8333, 0.6667, 0.5371], ["N", 0.8333, 0.1667, 0.5371], ["Ga", 0.0, 0.5, 0.4948], ["Ga", 0.1667, 0.8333, 0.4948], ["Ga", 0.0, 0.0, 0.4948], ["Ga", 0.1667, 0.3333, 0.4948], ["Ga", 0.3333, 0.6667, 0.4948], ["Ga", 0.3333, 0.1667, 0.4948], ["Ga", 0.5, 0.5, 0.4948], ["Ga", 0.6667, 0.8333, 0.4948], ["Ga", 0.5, 0.0, 0.4948], ["Ga", 0.6667, 0.3333, 0.4948], ["Ga", 0.8333, 0.6667, 0.4948], ["Ga", 0.8333, 0.1667, 0.4948], ["N", 0.1667, 0.6667, 0.4809], ["N", 0.3333, 1.0, 0.4809], ["N", 0.1667, 0.1667, 0.4809], ["N", 0.3333, 0.5, 0.4809], ["N", 0.5, 0.8333, 0.4809], ["N", 0.5, 0.3333, 0.4809], ["N", 0.6667, 0.6667, 0.4809], ["N", 0.8333, 1.0, 0.4809], ["N", 0.6667, 0.1667, 0.4809], ["N", 0.8333, 0.5, 0.4809], ["N", 0.0, 0.8333, 0.4809], ["N", 1.0, 0.3333, 0.4809], ["Ga", 0.1667, 0.6667, 0.4386], ["Ga", 0.3333, 1.0, 0.4386], ["Ga", 0.1667, 0.1667, 0.4386], ["Ga", 0.3333, 0.5, 0.4386], ["Ga", 0.5, 0.8333, 0.4386], ["Ga", 0.5, 0.3333, 0.4386], ["Ga", 0.6667, 0.6667, 0.4386], ["Ga", 0.8333, 1.0, 0.4386], ["Ga", 0.6667, 0.1667, 0.4386], ["Ga", 0.8333, 0.5, 0.4386], ["Ga", 0.0, 0.8333, 0.4386], ["Ga", 1.0, 0.3333, 0.4386], ["N", 0.0, 0.5, 0.4247], ["N", 0.1667, 0.8333, 0.4247], ["N", 0.0, 0.0, 0.4247], ["N", 0.1667, 0.3333, 0.4247], ["N", 0.3333, 0.6667, 0.4247], ["N", 0.3333, 0.1667, 0.4247], ["N", 0.5, 0.5, 0.4247], ["N", 0.6667, 0.8333, 0.4247], ["N", 0.5, 0.0, 0.4247], ["N", 0.6667, 0.3333, 0.4247], ["N", 0.8333, 0.6667, 0.4247], ["N", 0.8333, 0.1667, 0.4247], ["Ga", 0.0, 0.5, 0.3824], ["Ga", 0.1667, 0.8333, 0.3824], ["Ga", 0.0, 0.0, 0.3824], ["Ga", 0.1667, 0.3333, 0.3824], ["Ga", 0.3333, 0.6667, 0.3824], ["Ga", 0.3333, 0.1667, 0.3824], ["Ga", 0.5, 0.5, 0.3824], ["Ga", 0.6667, 0.8333, 0.3824], ["Ga", 0.5, 0.0, 0.3824], ["Ga", 0.6667, 0.3333, 0.3824], ["Ga", 0.8333, 0.6667, 0.3824], ["Ga", 0.8333, 0.1667, 0.3824], ["N", 0.1667, 0.6667, 0.3685], ["N", 0.3333, 1.0, 0.3685], ["N", 0.1667, 0.1667, 0.3685], ["N", 0.3333, 0.5, 0.3685], ["N", 0.5, 0.8333, 0.3685], ["N", 0.5, 0.3333, 0.3685], ["N", 0.6667, 0.6667, 0.3685], ["N", 0.8333, 1.0, 0.3685], ["N", 0.6667, 0.1667, 0.3685], ["N", 0.8333, 0.5, 0.3685], ["N", 0.0, 0.8333, 0.3685], ["N", 1.0, 0.3333, 0.3685], ["H", 0.3333, 1.0, 0.3464], ["H", 0.1667, 0.1667, 0.3464], ["H", 0.3333, 0.5, 0.3464], ["H", 0.5, 0.8333, 0.3464], ["H", 0.6667, 0.6667, 0.3464], ["H", 0.6667, 0.1667, 0.3464], ["H", 0.8333, 0.5, 0.3464], ["H", 0.0, 0.8333, 0.3464], ["H", 1.0, 0.3333, 0.3464], ["Ga", 0.0004, 0.4985, 0.9999], ["Ga", 0.1654, 0.8318, 0.0069], ["Ga", 0.9945, 0.995, 0.9985], ["Ga", 0.1654, 0.3348, 0.9973], ["Ga", 0.332, 0.6733, 0.001], ["Ga", 0.3246, 0.1617, 0.9989], ["Ga", 0.502, 0.4981, 0.0044], ["Ga", 0.659, 0.8259, 0.9994], ["Ga", 0.4961, 0.0004, 0.9999], ["Ga", 0.6664, 0.3322, 0.0003], ["Ga", 0.8322, 0.6619, 0.9998], ["Ga", 0.8195, 0.153, 0.9953], ["N", 0.1645, 0.6614, 0.0163], ["N", 0.3336, 0.0038, 0.0157], ["N", 0.1587, 0.1663, 0.013], ["N", 0.3351, 0.5029, 0.0125], ["N", 0.4991, 0.8362, 0.0145], ["N", 0.4971, 0.3295, 0.0136], ["N", 0.6677, 0.6628, 0.0146], ["N", 0.8272, 0.9938, 0.0128], ["N", 0.663, 0.1652, 0.0131], ["N", 0.8336, 0.4972, 0.014], ["N", 0.9942, 0.8294, 0.0147], ["N", 0.9923, 0.324, 0.0112], ["Ga", 0.1662, 0.6647, 0.0575], ["Ga", 0.3352, 0.0021, 0.0571], ["Ga", 0.1651, 0.1665, 0.0553], ["Ga", 0.3324, 0.5, 0.0562], ["Ga", 0.5005, 0.8344, 0.0563], ["Ga", 0.4997, 0.3316, 0.0564], ["Ga", 0.668, 0.6674, 0.0568], ["Ga", 0.8329, 0.0001, 0.055], ["Ga", 0.6671, 0.1662, 0.0555], ["Ga", 0.8339, 0.4999, 0.0561], ["Ga", 0.9979, 0.8333, 0.0567], ["Ga", 0.9981, 0.3307, 0.0545], ["N", 0.0, 0.5, 0.0701], ["N", 0.1667, 0.8333, 0.0701], ["N", 0.0, 0.0, 0.0701], ["N", 0.1667, 0.3333, 0.0701], ["N", 0.3333, 0.6667, 0.0701], ["N", 0.3333, 0.1667, 0.0701], ["N", 0.5, 0.5, 0.0701], ["N", 0.6667, 0.8333, 0.0701], ["N", 0.5, 0.0, 0.0701], ["N", 0.6667, 0.3333, 0.0701], ["N", 0.8333, 0.6667, 0.0701], ["N", 0.8333, 0.1667, 0.0701], ["Ga", 0.0, 0.5, 0.1124], ["Ga", 0.1667, 0.8333, 0.1124], ["Ga", 0.0, 0.0, 0.1124], ["Ga", 0.1667, 0.3333, 0.1124], ["Ga", 0.3333, 0.6667, 0.1124], ["Ga", 0.3333, 0.1667, 0.1124], ["Ga", 0.5, 0.5, 0.1124], ["Ga", 0.6667, 0.8333, 0.1124], ["Ga", 0.5, 0.0, 0.1124], ["Ga", 0.6667, 0.3333, 0.1124], ["Ga", 0.8333, 0.6667, 0.1124], ["Ga", 0.8333, 0.1667, 0.1124], ["N", 0.1667, 0.6667, 0.1263], ["N", 0.3333, 1.0, 0.1263], ["N", 0.1667, 0.1667, 0.1263], ["N", 0.3333, 0.5, 0.1263], ["N", 0.5, 0.8333, 0.1263], ["N", 0.5, 0.3333, 0.1263], ["N", 0.6667, 0.6667, 0.1263], ["N", 0.8333, 1.0, 0.1263], ["N", 0.6667, 0.1667, 0.1263], ["N", 0.8333, 0.5, 0.1263], ["N", 0.0, 0.8333, 0.1263], ["N", 1.0, 0.3333, 0.1263], ["Ga", 0.1667, 0.6667, 0.1686], ["Ga", 0.3333, 1.0, 0.1686], ["Ga", 0.1667, 0.1667, 0.1686], ["Ga", 0.3333, 0.5, 0.1686], ["Ga", 0.5, 0.8333, 0.1686], ["Ga", 0.5, 0.3333, 0.1686], ["Ga", 0.6667, 0.6667, 0.1686], ["Ga", 0.8333, 1.0, 0.1686], ["Ga", 0.6667, 0.1667, 0.1686], ["Ga", 0.8333, 0.5, 0.1686], ["Ga", 0.0, 0.8333, 0.1686], ["Ga", 1.0, 0.3333, 0.1686], ["N", 0.0, 0.5, 0.1825], ["N", 0.1667, 0.8333, 0.1825], ["N", 0.0, 0.0, 0.1825], ["N", 0.1667, 0.3333, 0.1825], ["N", 0.3333, 0.6667, 0.1825], ["N", 0.3333, 0.1667, 0.1825], ["N", 0.5, 0.5, 0.1825], ["N", 0.6667, 0.8333, 0.1825], ["N", 0.5, 0.0, 0.1825], ["N", 0.6667, 0.3333, 0.1825], ["N", 0.8333, 0.6667, 0.1825], ["N", 0.8333, 0.1667, 0.1825], ["Ga", 0.0, 0.5, 0.2248], ["Ga", 0.1667, 0.8333, 0.2248], ["Ga", 0.0, 0.0, 0.2248], ["Ga", 0.1667, 0.3333, 0.2248], ["Ga", 0.3333, 0.6667, 0.2248], ["Ga", 0.3333, 0.1667, 0.2248], ["Ga", 0.5, 0.5, 0.2248], ["Ga", 0.6667, 0.8333, 0.2248], ["Ga", 0.5, 0.0, 0.2248], ["Ga", 0.6667, 0.3333, 0.2248], ["Ga", 0.8333, 0.6667, 0.2248], ["Ga", 0.8333, 0.1667, 0.2248], ["N", 0.1667, 0.6667, 0.2387], ["N", 0.3333, 1.0, 0.2387], ["N", 0.1667, 0.1667, 0.2387], ["N", 0.3333, 0.5, 0.2387], ["N", 0.5, 0.8333, 0.2387], ["N", 0.5, 0.3333, 0.2387], ["N", 0.6667, 0.6667, 0.2387], ["N", 0.8333, 1.0, 0.2387], ["N", 0.6667, 0.1667, 0.2387], ["N", 0.8333, 0.5, 0.2387], ["N", 0.0, 0.8333, 0.2387], ["N", 1.0, 0.3333, 0.2387], ["H", 0.3333, 1.0, 0.2607], ["H", 0.1667, 0.1667, 0.2607], ["H", 0.3333, 0.5, 0.2607], ["H", 0.5, 0.8333, 0.2607], ["H", 0.6667, 0.6667, 0.2607], ["H", 0.6667, 0.1667, 0.2607], ["H", 0.8333, 0.5, 0.2607], ["H", 0.0, 0.8333, 0.2607], ["H", 1.0, 0.3333, 0.2607], ["O", 0.8263, 0.1515, 0.6488], ["Si", 0.7742, 0.9131, 0.8335], ["O", 0.3747, 0.2113, 0.7326], ["O", 0.0682, 0.6533, 0.6908], ["O", 0.8502, 0.7925, 0.9066], ["O", 0.2007, 0.4022, 0.9586], ["O", 0.7584, 0.8538, 0.7545], ["Er", 0.7829, 0.926, 0.9329], ["O", 0.0719, 0.354, 0.7996], ["Er", 0.8386, 0.9838, 0.6736], ["O", 0.8835, 0.6641, 0.6486], ["O", 0.8277, 0.6308, 0.9594], ["Er", 0.0307, 0.8245, 0.9351], ["O", 0.8981, 0.7346, 0.7398], ["O", 0.3394, 0.7182, 0.9611], ["O", 0.7224, 0.7703, 0.7004], ["O", 0.0999, 0.9433, 0.8921], ["Er", 0.4397, 0.6115, 0.9341], ["O", 0.5737, 0.0182, 0.7959], ["Si", 0.9458, 0.844, 0.8777], ["Si", 0.92, 0.2341, 0.8954], ["O", 0.0709, 0.5921, 0.8396], ["O", 0.6619, 0.3809, 0.7107], ["Er", 0.3684, 0.2853, 0.9234], ["O", 0.3117, 0.8651, 0.7948], ["Er", 0.7051, 0.1406, 0.8374], ["Si", 0.7076, 0.4896, 0.942], ["O", 0.2177, 0.214, 0.6893], ["Si", 0.2545, 0.1596, 0.7941], ["O", 0.5778, 0.7731, 0.9047], ["O", 0.2114, 0.2159, 0.8233], ["Er", 0.8793, 0.4625, 0.8707], ["O", 0.94, 0.7005, 0.863], ["O", 0.8911, 0.08, 0.8986], ["O", 0.3246, 0.6653, 0.6517], ["O", 0.2544, 0.9295, 0.7245], ["O", 0.3157, 0.187, 0.6432], ["O", 0.5209, 0.9707, 0.8958], ["O", 0.8404, 0.308, 0.7519], ["O", 0.2031, 0.5567, 0.9151], ["Si", 0.1032, 0.4539, 0.9402], ["Si", 0.396, 0.0794, 0.7237], ["Er", 0.3427, 0.8701, 0.6771], ["O", 0.6748, 0.3433, 0.9599], ["O", 0.4522, 0.1724, 0.9041], ["O", 0.7543, 0.0932, 0.9582], ["Si", 0.8993, 0.255, 0.7256], ["O", 0.5527, 0.482, 0.9446], ["Er", 0.8923, 0.5258, 0.7247], ["O", 0.65, 0.9141, 0.8548], ["O", 0.6198, 0.7667, 0.9622], ["O", 0.2702, 0.306, 0.7765], ["O", 0.3582, 0.4481, 0.8981], ["O", 0.0217, 0.522, 0.6442], ["Er", 0.3714, 0.5223, 0.75], ["Er", 0.4853, 0.3306, 0.6782], ["O", 0.1416, 0.0298, 0.7756], ["O", 0.7702, 0.2295, 0.887], ["Si", 0.2091, 0.3521, 0.8073], ["Er", 0.4534, 0.7515, 0.8126], ["O", 0.1591, 0.8096, 0.6455], ["Er", 0.1332, 0.8127, 0.7647], ["O", 0.3022, 0.1706, 0.9611], ["O", 0.8913, 0.8992, 0.8514], ["O", 0.7929, 0.3609, 0.8307], ["O", 0.7592, 0.4704, 0.9107], ["O", 0.1808, 0.8346, 0.968], ["O", 0.5206, 0.0918, 0.744], ["Er", 0.1448, 0.468, 0.6784], ["O", 0.6377, 0.3191, 0.6479], ["Si", 0.0551, 0.7315, 0.8353], ["O", 0.5119, 0.9982, 0.6478], ["Si", 0.1777, 0.1855, 0.656], ["O", 0.4677, 0.0517, 0.8401], ["O", 0.0333, 0.042, 0.6468], ["O", 0.9783, 0.7147, 0.804], ["Si", 0.0238, 0.6626, 0.6576], ["O", 0.9649, 0.9495, 0.9598], ["O", 0.4911, 0.8448, 0.7042], ["Er", 0.9495, 0.4618, 0.7932], ["O", 0.3993, 0.1499, 0.7956], ["O", 0.251, 0.8397, 0.9183], ["O", 0.8331, 0.0617, 0.819], ["O", 0.5528, 0.5126, 0.7608], ["O", 0.6739, 0.7714, 0.8149], ["Si", 0.8344, 0.8301, 0.7266], ["O", 0.4569, 0.9893, 0.9594], ["Er", 0.6228, 0.1594, 0.9263], ["Si", 0.4297, 0.0181, 0.8059], ["O", 0.9206, 0.3608, 0.6981], ["O", 0.5021, 0.5016, 0.6507], ["O", 0.1597, 0.3191, 0.6455], ["O", 0.0204, 0.3479, 0.8714], ["O", 0.3363, 0.5221, 0.7045], ["Er", 0.6808, 0.1871, 0.6748], ["O", 0.7797, 0.0988, 0.713], ["O", 0.0537, 0.2771, 0.7308], ["O", 0.7812, 0.4922, 0.7721], ["O", 0.4491, 0.1055, 0.6902], ["O", 0.0378, 0.5232, 0.9613], ["Er", 0.5157, 0.6831, 0.6768], ["O", 0.0682, 0.6006, 0.756], ["O", 0.9621, 0.9721, 0.7129], ["O", 0.9687, 0.3183, 0.9263], ["O", 0.3919, 0.7389, 0.8623], ["O", 0.3245, 0.5044, 0.8205], ["Er", 0.2425, 0.5086, 0.8705], ["Si", 0.3134, 0.8451, 0.9498], ["Er", 0.5961, 0.932, 0.7453], ["O", 0.4517, 0.7257, 0.7674], ["Er", 0.5908, 0.3267, 0.7557], ["O", 0.1835, 0.8804, 0.842], ["Si", 0.5315, 0.8459, 0.8807], ["Er", 0.7492, 0.6699, 0.7807], ["O", 0.6769, 0.8342, 0.6465], ["Er", 0.3222, 0.9763, 0.8791], ["Er", 0.1424, 0.1439, 0.7328]]}, "structure_after_r2scan": {"lattice_angstrom": [[9.567, 5.524, 0.0], [-9.567, 5.524, 0.0], [0.0, 0.0, 46.211]], "sites_fractional": [["Ga", 0.0021, 0.5009, 0.605], ["Ga", 0.1705, 0.836, 0.6059], ["Ga", 0.0043, 0.0052, 0.6058], ["Ga", 0.1681, 0.3385, 0.6052], ["Ga", 0.3337, 0.6702, 0.611], ["Ga", 0.3371, 0.1712, 0.6038], ["Ga", 0.503, 0.5023, 0.6109], ["Ga", 0.6684, 0.8342, 0.6075], ["Ga", 0.5047, 0.0011, 0.6086], ["Ga", 0.6647, 0.3337, 0.6085], ["Ga", 0.8391, 0.6668, 0.6096], ["Ga", 0.8327, 0.1657, 0.6086], ["N", 0.1712, 0.6693, 0.5927], ["N", 0.3371, 0.0025, 0.5935], ["N", 0.1678, 0.1709, 0.5917], ["N", 0.3376, 0.5057, 0.595], ["N", 0.4998, 0.8322, 0.5941], ["N", 0.5034, 0.3397, 0.5931], ["N", 0.6717, 0.6663, 0.5952], ["N", 0.8361, 0.0017, 0.5935], ["N", 0.6686, 0.1689, 0.5938], ["N", 0.833, 0.4993, 0.5938], ["N", 0.0024, 0.8367, 0.594], ["N", 0.9987, 0.3323, 0.5933], ["Ga", 0.1686, 0.6671, 0.5509], ["Ga", 0.3345, 0.9999, 0.551], ["Ga", 0.1664, 0.1671, 0.5501], ["Ga", 0.3354, 0.5023, 0.552], ["Ga", 0.4992, 0.8327, 0.5519], ["Ga", 0.5017, 0.3358, 0.5512], ["Ga", 0.6674, 0.666, 0.5523], ["Ga", 0.8332, 0.0003, 0.5512], ["Ga", 0.6668, 0.1671, 0.5517], ["Ga", 0.8324, 0.4998, 0.5515], ["Ga", 0.9996, 0.8331, 0.5513], ["Ga", 0.999, 0.3324, 0.5509], ["N", 0.0, 0.5, 0.5371], ["N", 0.1667, 0.8333, 0.5371], ["N", 0.0, 0.0, 0.5371], ["N", 0.1667, 0.3333, 0.5371], ["N", 0.3333, 0.6667, 0.5371], ["N", 0.3333, 0.1667, 0.5371], ["N", 0.5, 0.5, 0.5371], ["N", 0.6667, 0.8333, 0.5371], ["N", 0.5, 0.0, 0.5371], ["N", 0.6667, 0.3333, 0.5371], ["N", 0.8333, 0.6667, 0.5371], ["N", 0.8333, 0.1667, 0.5371], ["Ga", 0.0, 0.5, 0.4948], ["Ga", 0.1667, 0.8333, 0.4948], ["Ga", 0.0, 0.0, 0.4948], ["Ga", 0.1667, 0.3333, 0.4948], ["Ga", 0.3333, 0.6667, 0.4948], ["Ga", 0.3333, 0.1667, 0.4948], ["Ga", 0.5, 0.5, 0.4948], ["Ga", 0.6667, 0.8333, 0.4948], ["Ga", 0.5, 0.0, 0.4948], ["Ga", 0.6667, 0.3333, 0.4948], ["Ga", 0.8333, 0.6667, 0.4948], ["Ga", 0.8333, 0.1667, 0.4948], ["N", 0.1667, 0.6667, 0.4809], ["N", 0.3333, 1.0, 0.4809], ["N", 0.1667, 0.1667, 0.4809], ["N", 0.3333, 0.5, 0.4809], ["N", 0.5, 0.8333, 0.4809], ["N", 0.5, 0.3333, 0.4809], ["N", 0.6667, 0.6667, 0.4809], ["N", 0.8333, 1.0, 0.4809], ["N", 0.6667, 0.1667, 0.4809], ["N", 0.8333, 0.5, 0.4809], ["N", 0.0, 0.8333, 0.4809], ["N", 1.0, 0.3333, 0.4809], ["Ga", 0.1667, 0.6667, 0.4386], ["Ga", 0.3333, 1.0, 0.4386], ["Ga", 0.1667, 0.1667, 0.4386], ["Ga", 0.3333, 0.5, 0.4386], ["Ga", 0.5, 0.8333, 0.4386], ["Ga", 0.5, 0.3333, 0.4386], ["Ga", 0.6667, 0.6667, 0.4386], ["Ga", 0.8333, 1.0, 0.4386], ["Ga", 0.6667, 0.1667, 0.4386], ["Ga", 0.8333, 0.5, 0.4386], ["Ga", 0.0, 0.8333, 0.4386], ["Ga", 1.0, 0.3333, 0.4386], ["N", 0.0, 0.5, 0.4247], ["N", 0.1667, 0.8333, 0.4247], ["N", 0.0, 0.0, 0.4247], ["N", 0.1667, 0.3333, 0.4247], ["N", 0.3333, 0.6667, 0.4247], ["N", 0.3333, 0.1667, 0.4247], ["N", 0.5, 0.5, 0.4247], ["N", 0.6667, 0.8333, 0.4247], ["N", 0.5, 0.0, 0.4247], ["N", 0.6667, 0.3333, 0.4247], ["N", 0.8333, 0.6667, 0.4247], ["N", 0.8333, 0.1667, 0.4247], ["Ga", 0.0, 0.5, 0.3824], ["Ga", 0.1667, 0.8333, 0.3824], ["Ga", 0.0, 0.0, 0.3824], ["Ga", 0.1667, 0.3333, 0.3824], ["Ga", 0.3333, 0.6667, 0.3824], ["Ga", 0.3333, 0.1667, 0.3824], ["Ga", 0.5, 0.5, 0.3824], ["Ga", 0.6667, 0.8333, 0.3824], ["Ga", 0.5, 0.0, 0.3824], ["Ga", 0.6667, 0.3333, 0.3824], ["Ga", 0.8333, 0.6667, 0.3824], ["Ga", 0.8333, 0.1667, 0.3824], ["N", 0.1667, 0.6667, 0.3685], ["N", 0.3333, 1.0, 0.3685], ["N", 0.1667, 0.1667, 0.3685], ["N", 0.3333, 0.5, 0.3685], ["N", 0.5, 0.8333, 0.3685], ["N", 0.5, 0.3333, 0.3685], ["N", 0.6667, 0.6667, 0.3685], ["N", 0.8333, 1.0, 0.3685], ["N", 0.6667, 0.1667, 0.3685], ["N", 0.8333, 0.5, 0.3685], ["N", 0.0, 0.8333, 0.3685], ["N", 1.0, 0.3333, 0.3685], ["H", 0.3333, 1.0, 0.3464], ["H", 0.1667, 0.1667, 0.3464], ["H", 0.3333, 0.5, 0.3464], ["H", 0.5, 0.8333, 0.3464], ["H", 0.6667, 0.6667, 0.3464], ["H", 0.6667, 0.1667, 0.3464], ["H", 0.8333, 0.5, 0.3464], ["H", 0.0, 0.8333, 0.3464], ["H", 1.0, 0.3333, 0.3464], ["Ga", 0.0005, 0.4984, 0.9993], ["Ga", 0.1645, 0.8323, 0.0059], ["Ga", 0.9933, 0.996, 0.9979], ["Ga", 0.1669, 0.3362, 0.9973], ["Ga", 0.3317, 0.674, 0.0007], ["Ga", 0.3249, 0.1633, 0.9985], ["Ga", 0.5017, 0.4989, 0.0044], ["Ga", 0.6585, 0.8258, 0.9989], ["Ga", 0.4954, 0.0005, 0.9991], ["Ga", 0.6662, 0.333, 0.9991], ["Ga", 0.8322, 0.6621, 0.9995], ["Ga", 0.8182, 0.1533, 0.9946], ["N", 0.164, 0.6625, 0.0158], ["N", 0.3329, 0.0036, 0.0151], ["N", 0.1586, 0.1666, 0.0127], ["N", 0.3354, 0.5045, 0.0127], ["N", 0.4989, 0.8369, 0.0141], ["N", 0.4979, 0.3306, 0.0133], ["N", 0.6682, 0.6636, 0.0143], ["N", 0.8263, 0.9946, 0.0124], ["N", 0.6622, 0.1659, 0.0124], ["N", 0.8334, 0.4972, 0.0135], ["N", 0.994, 0.8306, 0.0141], ["N", 0.9927, 0.3245, 0.0109], ["Ga", 0.1661, 0.665, 0.0572], ["Ga", 0.335, 0.002, 0.0566], ["Ga", 0.1649, 0.1665, 0.0551], ["Ga", 0.3325, 0.5004, 0.0562], ["Ga", 0.5005, 0.8347, 0.056], ["Ga", 0.4998, 0.3316, 0.0562], ["Ga", 0.6682, 0.6676, 0.0566], ["Ga", 0.8327, 0.0002, 0.0548], ["Ga", 0.6668, 0.1663, 0.0552], ["Ga", 0.8338, 0.4997, 0.0558], ["Ga", 0.9979, 0.8334, 0.0564], ["Ga", 0.9981, 0.3306, 0.0543], ["N", 0.0, 0.5, 0.0701], ["N", 0.1667, 0.8333, 0.0701], ["N", 0.0, 0.0, 0.0701], ["N", 0.1667, 0.3333, 0.0701], ["N", 0.3333, 0.6667, 0.0701], ["N", 0.3333, 0.1667, 0.0701], ["N", 0.5, 0.5, 0.0701], ["N", 0.6667, 0.8333, 0.0701], ["N", 0.5, 0.0, 0.0701], ["N", 0.6667, 0.3333, 0.0701], ["N", 0.8333, 0.6667, 0.0701], ["N", 0.8333, 0.1667, 0.0701], ["Ga", 0.0, 0.5, 0.1124], ["Ga", 0.1667, 0.8333, 0.1124], ["Ga", 0.0, 0.0, 0.1124], ["Ga", 0.1667, 0.3333, 0.1124], ["Ga", 0.3333, 0.6667, 0.1124], ["Ga", 0.3333, 0.1667, 0.1124], ["Ga", 0.5, 0.5, 0.1124], ["Ga", 0.6667, 0.8333, 0.1124], ["Ga", 0.5, 0.0, 0.1124], ["Ga", 0.6667, 0.3333, 0.1124], ["Ga", 0.8333, 0.6667, 0.1124], ["Ga", 0.8333, 0.1667, 0.1124], ["N", 0.1667, 0.6667, 0.1263], ["N", 0.3333, 1.0, 0.1263], ["N", 0.1667, 0.1667, 0.1263], ["N", 0.3333, 0.5, 0.1263], ["N", 0.5, 0.8333, 0.1263], ["N", 0.5, 0.3333, 0.1263], ["N", 0.6667, 0.6667, 0.1263], ["N", 0.8333, 1.0, 0.1263], ["N", 0.6667, 0.1667, 0.1263], ["N", 0.8333, 0.5, 0.1263], ["N", 0.0, 0.8333, 0.1263], ["N", 1.0, 0.3333, 0.1263], ["Ga", 0.1667, 0.6667, 0.1686], ["Ga", 0.3333, 1.0, 0.1686], ["Ga", 0.1667, 0.1667, 0.1686], ["Ga", 0.3333, 0.5, 0.1686], ["Ga", 0.5, 0.8333, 0.1686], ["Ga", 0.5, 0.3333, 0.1686], ["Ga", 0.6667, 0.6667, 0.1686], ["Ga", 0.8333, 1.0, 0.1686], ["Ga", 0.6667, 0.1667, 0.1686], ["Ga", 0.8333, 0.5, 0.1686], ["Ga", 0.0, 0.8333, 0.1686], ["Ga", 1.0, 0.3333, 0.1686], ["N", 0.0, 0.5, 0.1825], ["N", 0.1667, 0.8333, 0.1825], ["N", 0.0, 0.0, 0.1825], ["N", 0.1667, 0.3333, 0.1825], ["N", 0.3333, 0.6667, 0.1825], ["N", 0.3333, 0.1667, 0.1825], ["N", 0.5, 0.5, 0.1825], ["N", 0.6667, 0.8333, 0.1825], ["N", 0.5, 0.0, 0.1825], ["N", 0.6667, 0.3333, 0.1825], ["N", 0.8333, 0.6667, 0.1825], ["N", 0.8333, 0.1667, 0.1825], ["Ga", 0.0, 0.5, 0.2248], ["Ga", 0.1667, 0.8333, 0.2248], ["Ga", 0.0, 0.0, 0.2248], ["Ga", 0.1667, 0.3333, 0.2248], ["Ga", 0.3333, 0.6667, 0.2248], ["Ga", 0.3333, 0.1667, 0.2248], ["Ga", 0.5, 0.5, 0.2248], ["Ga", 0.6667, 0.8333, 0.2248], ["Ga", 0.5, 0.0, 0.2248], ["Ga", 0.6667, 0.3333, 0.2248], ["Ga", 0.8333, 0.6667, 0.2248], ["Ga", 0.8333, 0.1667, 0.2248], ["N", 0.1667, 0.6667, 0.2387], ["N", 0.3333, 1.0, 0.2387], ["N", 0.1667, 0.1667, 0.2387], ["N", 0.3333, 0.5, 0.2387], ["N", 0.5, 0.8333, 0.2387], ["N", 0.5, 0.3333, 0.2387], ["N", 0.6667, 0.6667, 0.2387], ["N", 0.8333, 1.0, 0.2387], ["N", 0.6667, 0.1667, 0.2387], ["N", 0.8333, 0.5, 0.2387], ["N", 0.0, 0.8333, 0.2387], ["N", 1.0, 0.3333, 0.2387], ["H", 0.3333, 1.0, 0.2607], ["H", 0.1667, 0.1667, 0.2607], ["H", 0.3333, 0.5, 0.2607], ["H", 0.5, 0.8333, 0.2607], ["H", 0.6667, 0.6667, 0.2607], ["H", 0.6667, 0.1667, 0.2607], ["H", 0.8333, 0.5, 0.2607], ["H", 0.0, 0.8333, 0.2607], ["H", 1.0, 0.3333, 0.2607], ["O", 0.8216, 0.1497, 0.6484], ["Si", 0.7708, 0.9202, 0.8334], ["O", 0.37, 0.2103, 0.7328], ["O", 0.0705, 0.6531, 0.6916], ["O", 0.8415, 0.795, 0.907], ["O", 0.2093, 0.4091, 0.9589], ["O", 0.7569, 0.8625, 0.7532], ["Er", 0.7793, 0.9311, 0.9325], ["O", 0.0744, 0.3639, 0.7963], ["Er", 0.8386, 0.9885, 0.6734], ["O", 0.8897, 0.6646, 0.6484], ["O", 0.8301, 0.6339, 0.9588], ["Er", 0.0228, 0.8265, 0.935], ["O", 0.897, 0.742, 0.739], ["O", 0.3377, 0.719, 0.9608], ["O", 0.7286, 0.7813, 0.6991], ["O", 0.0903, 0.9372, 0.8924], ["Er", 0.4407, 0.6148, 0.9342], ["O", 0.5627, 0.0131, 0.7982], ["Si", 0.9351, 0.842, 0.8778], ["Si", 0.918, 0.2405, 0.8954], ["O", 0.0399, 0.5889, 0.834], ["O", 0.6564, 0.3957, 0.7115], ["Er", 0.3761, 0.2946, 0.9236], ["O", 0.2996, 0.8789, 0.7931], ["Er", 0.6845, 0.1352, 0.8407], ["Si", 0.7104, 0.4939, 0.9408], ["O", 0.2288, 0.2203, 0.6891], ["Si", 0.257, 0.173, 0.7918], ["O", 0.5682, 0.7821, 0.9058], ["O", 0.213, 0.228, 0.8211], ["Er", 0.8727, 0.4635, 0.8682], ["O", 0.9242, 0.6994, 0.8619], ["O", 0.8779, 0.0815, 0.8971], ["O", 0.3312, 0.6712, 0.6523], ["O", 0.2626, 0.9283, 0.7245], ["O", 0.3176, 0.193, 0.6427], ["O", 0.521, 0.9833, 0.8918], ["O", 0.8514, 0.3181, 0.7502], ["O", 0.2086, 0.5583, 0.9151], ["Si", 0.1081, 0.4547, 0.9402], ["Si", 0.3988, 0.0829, 0.7243], ["Er", 0.3458, 0.8736, 0.6782], ["O", 0.6743, 0.3448, 0.9583], ["O", 0.4464, 0.1728, 0.9042], ["O", 0.7509, 0.0948, 0.9573], ["Si", 0.898, 0.264, 0.7222], ["O", 0.5554, 0.4868, 0.9436], ["Er", 0.8884, 0.5297, 0.7255], ["O", 0.6327, 0.9008, 0.8531], ["O", 0.6207, 0.7691, 0.9616], ["O", 0.2743, 0.3219, 0.7743], ["O", 0.3633, 0.4534, 0.8982], ["O", 0.0305, 0.5253, 0.6445], ["Er", 0.3788, 0.5394, 0.7499], ["Er", 0.4893, 0.3337, 0.6779], ["O", 0.1434, 0.0456, 0.7729], ["O", 0.7697, 0.2411, 0.8882], ["Si", 0.2111, 0.3652, 0.8057], ["Er", 0.46, 0.7641, 0.8126], ["O", 0.1651, 0.8116, 0.6462], ["Er", 0.1258, 0.8213, 0.7639], ["O", 0.307, 0.1786, 0.9608], ["O", 0.8847, 0.9045, 0.8521], ["O", 0.7799, 0.3495, 0.8303], ["O", 0.7636, 0.4816, 0.9093], ["O", 0.1756, 0.8345, 0.9666], ["O", 0.5284, 0.1035, 0.7442], ["Er", 0.1433, 0.4694, 0.6804], ["O", 0.6369, 0.3182, 0.6481], ["Si", 0.0375, 0.736, 0.8334], ["O", 0.5087, 0.9998, 0.6478], ["Si", 0.1809, 0.1911, 0.6563], ["O", 0.4523, 0.0604, 0.8398], ["O", 0.0341, 0.0478, 0.6473], ["O", 0.968, 0.7454, 0.8028], ["Si", 0.0295, 0.6638, 0.6583], ["O", 0.9606, 0.9525, 0.9589], ["O", 0.4986, 0.8526, 0.7038], ["Er", 0.9375, 0.4536, 0.7922], ["O", 0.4012, 0.1632, 0.794], ["O", 0.2528, 0.8404, 0.917], ["O", 0.825, 0.0739, 0.8221], ["O", 0.555, 0.5261, 0.76], ["O", 0.678, 0.7846, 0.8124], ["Si", 0.837, 0.8409, 0.7259], ["O", 0.4543, 0.9893, 0.9584], ["Er", 0.6139, 0.1569, 0.9256], ["Si", 0.4218, 0.0249, 0.8055], ["O", 0.9049, 0.3665, 0.6955], ["O", 0.504, 0.5054, 0.6512], ["O", 0.16, 0.3241, 0.6464], ["O", 0.0197, 0.3595, 0.8718], ["O", 0.34, 0.5333, 0.705], ["Er", 0.676, 0.1824, 0.6741], ["O", 0.7795, 0.1043, 0.7115], ["O", 0.059, 0.295, 0.7221], ["O", 0.7773, 0.4957, 0.7716], ["O", 0.4517, 0.1097, 0.6905], ["O", 0.0359, 0.5195, 0.9606], ["Er", 0.5179, 0.6874, 0.6768], ["O", 0.0567, 0.6084, 0.7576], ["O", 0.9664, 0.9854, 0.7129], ["O", 0.9799, 0.3133, 0.9266], ["O", 0.3801, 0.7356, 0.8625], ["O", 0.3232, 0.5148, 0.8203], ["Er", 0.2457, 0.5086, 0.8715], ["Si", 0.3095, 0.8443, 0.9489], ["Er", 0.5958, 0.9394, 0.7449], ["O", 0.454, 0.7393, 0.7676], ["Er", 0.5832, 0.3408, 0.755], ["O", 0.1738, 0.8733, 0.8431], ["Si", 0.5206, 0.846, 0.8801], ["Er", 0.7543, 0.6816, 0.7796], ["O", 0.6779, 0.8375, 0.6466], ["Er", 0.3123, 0.9776, 0.8789], ["Er", 0.1456, 0.1614, 0.7314]]}, "definitions": "The barrier for holes is the channel's valence edge less the insulator's, and that for electrons is the insulator's conduction edge less the channel's. By our own rule, the glass's valence edge passes over one filled level for every 20 anions, which in oxides usually puts it 0.2 to 0.7 eV under the highest, and with nitrogen can put it further. Its conduction edge passes over up to as many empty levels that are spread over fewer than ten atoms.", "run_times": ["r²SCAN and HSE06 on the channel's crystal in our DFT code (4 atoms): 11 s on 16 vCPUs (Intel Xeon).", "melt, quench and vibrations of the glass with PET-MAD, 6 runs (108 atoms): 852 to 1,133 s each on 4 vCPUs (Intel Xeon).", "r²SCAN relaxation of the glass in our DFT code, 6 runs (108 atoms): 168 to 344 s each on 16 vCPUs (AMD EPYC).", "levels of the glass in our DFT code, once with HSE06 and twice with dielectric-dependent PBE0, 6 runs (108 atoms): 267 to 700 s each on 16 vCPUs (AMD EPYC, Intel Xeon).", "melt and quench of the insulator on the channel with PET-MAD, 10 runs (285 atoms): 665 to 1,857 s each on 16 vCPUs (AMD EPYC, Intel Xeon).", "r²SCAN relaxation of the stack in our DFT code, 10 runs (375 atoms): 741 to 1,275 s each on 16 vCPUs (Intel Xeon)."]}